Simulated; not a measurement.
{"title": "Electromigration: the electrons' wind on dissolved Zr as it jumps into a vacancy of Ru", "method": "Plane-wave PAW DFT, at 570 eV with a Fermi–Dirac smearing of 0.1 eV and no spin–orbit coupling, in a cell of 72 sites at the cold lattice. r²SCAN relaxed this named jump's ends, from shaken starts, and its path, by a nudged elastic band of five images, and searched its start and top for lower electronic states. Other routes through the crystal weren't searched here. On a spline through that band, and with no further relaxation, 7 images (half of them by symmetry) gave self-consistent Hamiltonians on 6×6×6 k-points, which the program projected on s, p and d orbitals on 2×2×2. The highest energy is that of a parabola through the top three. The wind is from our own script, and not from that program. It sets each Hamiltonian into the infinite crystal, solves for the scattered waves at the Fermi level (broadened by 0.06 eV) to all orders, fills them as a current would with one relaxation time for all, and sums their work on the atom and its yielding neighbours. Between images it interpolates the Hamiltonians by a cubic, and takes more points of that wherever the force peaks. PBEsol, RPBE and LAK take the same path, scaled to each one's own volume of the crystal, and start from the same spin state. This is a jump in the bulk, whereas atoms in a thin line mostly move along its boundaries and faces. LAK's energies aren't given.", "our tests": "From cells of 64 sites to ones of 108 or 125, r²SCAN's K changed by 1 to 11% for the own atoms of Al, Cu and Mo, by 9 µΩ·cm (over half of a value near zero) for Rh's, and by 40% for Ni in NiAl. From about 100 sites to twice as many, it changed by 7% for that jump and by 4% for one of Al in CuAl2. Twice as many images changed it by 2% or less for Mn in Cu and Nb in Al3Nb, by 3 and 12 µΩ·cm (17% and nearly all, of values near zero) for Ir in IrAl and Rh in RhSi, and by 6 to 48% for Co in Cu, Rh, Ir, W and Co2Si, whose electronic state seems to switch on the way. A band of 11 images changed it by at most 5% in five crooked jumps, and twice the broadening raised Mo's by 11%. On unrelaxed jumps in PBEsol, a rough second route through the program's own linear response gave the force at the top within about 15% in Cu and Al and 35% in Mo. The single relaxation time is untested, and matters most where electrons and holes nearly cancel.", "lab check": "This method missed its lab check. Against 14 firmly measured effective charges times resistivities, nearly all in noble or simple metals, the main method had the wrong sign in 1 (sodium, whose cold cell distorted), and erred by a factor of 1.7 on average, with a wrong sign counted as tenfold. Against 14 less certain ones it had the wrong sign in 4, and the factor was 3.3. In transition metals its sign was wrong in 3 of 4. Most measurements include the direct force, and laboratories differ severalfold. We found none for Ru, Mo, Rh, Ir, W or a compound.", "host": {"formula": "Ru", "structure": "hcp", "space group": "P6_3/mmc (194)", "a, b and c in r²SCAN, Å": [2.705, 2.705, 4.264]}, "jump": {"sites": "from the Ru site to another", "length, Å": 2.64, "in units of a, b and c": [0.33, 0.67, 0.5], "its path, in r²SCAN": "With its copies this jump leads through the whole crystal."}, "result": {"about": "K is the current's work over the whole jump, divided by the jump's length, the charge e and the current density. It's negative where the atom is pushed along the electrons' flow, towards the anode, and K over the metal's resistivity is the wind's part of this jump's effective charge Z*. The field's direct force isn't in it. An element's measured Z* combines all the jumps that carry it through the crystal, and a solute's also has the flow of vacancies around it.", "the wind's coefficient K, in µΩ·cm, for a current along the jump": {"r²SCAN": 82, "PBEsol": 75, "RPBE": 79, "LAK": 90}, "K with the Fermi level 0.05 eV lower and higher, in r²SCAN": [82, 82], "direction": "As calculated, with the current along the jump, the wind pushes it against the electrons' flow in each method, and their range is 18% of their mean. K's real sign may be the opposite, since this method often had the wrong sign against the few, uncertain measurements in transition metals.", "K for other currents, over the jump's length in their direction, in r²SCAN": {"along c": 73, "across c": 98}, "the size of its mean force at 10 MA/cm², in r²SCAN, eV/µm": 0.082, "the highest energy over the start, with no current, eV": {"r²SCAN": 0.42, "PBEsol": 0.42, "RPBE": 0.4}, "rates": {"about": "The common logarithm of (kT/h) exp(−E/kT), per second, for this jump once the vacancy is there, with the highest energy as E. The prefactor is assumed, so it may be a power of ten or two off. In our tests, larger cells changed such barriers by up to 7%, or by up to about 2.5 powers of ten at 105 °C.", "105 °C": {"r²SCAN": 7.3, "PBEsol": 7.3, "RPBE": 7.6}, "400 °C": {"r²SCAN": 10.0, "PBEsol": 10.0, "RPBE": 10.2}}}, "along the path, in r²SCAN": {"the atom's progress along the jump at each image, Å": [0.29, 0.62, 0.97, 1.32, 1.67, 2.02, 2.35], "energy at each image, eV": [0.0, 0.13, 0.33, 0.42, 0.33, 0.13, 0.0], "K in each stretch between images, µΩ·cm": [109, 85, 121, 121, 85, 109], "its nearest atoms in r²SCAN, Å": {"at the start": ["2 Ru at 2.63", "2 Ru at 2.66", "2 Ru at 2.76", "1 Ru at 2.81", "2 Ru at 2.87", "2 Ru at 2.89"], "at the top": ["4 Ru at 2.51", "4 Ru at 3.01"]}, "the whole defect's resistivity, µΩ·cm per at.%": {"by our script, with Ziman's formula, along the jump": {"at the start": 9.95, "at the middle image": 10.8}, "at the start, as a mean over directions": {"by that formula": 10.9, "by the program's own solver, in r²SCAN": 10.6}}}, "series": ["The electrons' wind on dissolved Zr in conductors for wiring", "The electrons' wind on atoms that jump 2.64 Å into a vacancy of Ru"], "structures, in r²SCAN": {"crystal": {"primitive vectors, Å": [[2.7045, 0.0, 0.0], [-1.3523, 2.3422, 0.0], [0.0, 0.0, 4.2635]], "atoms, Å": ["Ru 0 1.5615 1.0659", "Ru 1.3523 0.7807 3.1976"], "supercell, in primitive vectors": [[2, 4, 0], [-4, -2, 0], [0, 0, 3]]}, "the jump's two sites, Å": [[0.0, 1.5615, 1.0659], [0.0, 3.1229, 3.1976]], "the atom and its nearest at the start, from its first site": ["Zr 0 0.162 0.24", "Ru -1.41 -0.847 2.22", "Ru 1.41 -0.847 2.22", "Ru 1.379 2.416 -0.037", "Ru -1.379 2.416 -0.037", "Ru -2.747 0.016 0.001", "Ru 2.747 0.016 0.001", "Ru 0 1.596 -2.175", "Ru 1.358 -2.356 -0.001", "Ru -1.358 -2.356 -0.001", "Ru -1.355 -0.771 -2.142", "Ru 1.355 -0.771 -2.142", "Ru 2.671 1.547 2.129", "Ru -2.671 1.547 2.129", "Ru 0 -3.106 2.131", "Ru 2.698 1.567 -2.124", "Ru -2.698 1.567 -2.124", "Ru 0 0.014 4.267", "Ru 0 -3.103 -2.122", "Ru -1.342 3.889 2.142", "Ru 1.342 3.889 2.142"], "the atom and its nearest at the top, from its first site": ["Zr 0 0.781 1.066", "Ru 1.444 2.461 -0.106", "Ru -1.444 -0.9 2.237", "Ru 1.444 -0.9 2.237", "Ru -1.444 2.461 -0.106", "Ru 2.705 1.543 2.136", "Ru -2.705 0.018 -0.004", "Ru -2.705 1.543 2.136", "Ru 2.705 0.018 -0.004", "Ru 0 -0.009 4.26", "Ru 0 1.57 -2.128", "Ru 1.341 -2.318 0.004", "Ru 1.341 3.88 2.128", "Ru -1.341 -2.318 0.004", "Ru -1.341 3.88 2.128", "Ru -1.321 -0.741 -2.11", "Ru 1.321 -0.741 -2.11", "Ru 1.321 2.303 4.242", "Ru -1.321 2.303 4.242", "Ru 0 4.695 0.003", "Ru 0 -3.134 2.129"]}, "run_times": ["r²SCAN relaxation of the perfect crystal (2 atoms): 9 s on 8 vCPUs (AMD EPYC).", "r²SCAN relaxations and nudged elastic band in the DFT code (71 atoms): 3,199 s on 16 vCPUs (AMD EPYC).", "r²SCAN single points along a jump, with their models in local orbitals, in the DFT code (71 atoms): 1,313 s on 16 vCPUs (AMD EPYC).", "PBEsol stresses of the perfect crystal, for its volume, in the DFT code (2 atoms): 14 s on 8 vCPUs (AMD EPYC).", "PBEsol single points along a jump, with their models in local orbitals, in the DFT code (71 atoms): 1,411 s on 16 vCPUs (AMD EPYC).", "RPBE stresses of the perfect crystal, for its volume, in the DFT code (2 atoms): 15 s on 8 vCPUs (AMD EPYC).", "RPBE single points along a jump, with their models in local orbitals, in the DFT code (71 atoms): 1,519 s on 16 vCPUs (Intel Xeon).", "LAK stresses of the perfect crystal, for its volume, in the DFT code (2 atoms): 19 s on 8 vCPUs (AMD EPYC).", "LAK single points along a jump, with their models in local orbitals, in the DFT code (71 atoms): 3,632 s on 16 vCPUs (Intel Xeon).", "r²SCAN residual resistivity in the DFT code (71 atoms): 507 s on 16 vCPUs (Intel Xeon 6975P-C)."]}